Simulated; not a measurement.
{"formula": "Mg2SnSiP4", "space_group": "I-4", "property": "point defect", "of": {"defect": "Mg vacancy", "site": ["Mg", "2c", 0, 0.5, 0.25]}, "method": {"name": "HSE06 supercell at one k-point, with the atoms held where r²SCAN left them after a search in PBEsol, and corrected for its size", "program": "VASP 6.6.1, with our DFT code for the band gap and the permittivities, and pydefect 0.10.1 for the correction", "known_error": "This sort of defect wasn't checked systematically, but donors' levels deeper than 0.1 eV were 0.3 eV from measured ones on average, and anion vacancies' 0.5 eV."}, "notes": ["The remaining notes are on the crystal's structure and ground state.", "The gap in r²SCAN is typically 20 to 30% too narrow, by our tests."], "caution": "Some of these results are doubtful; see the notes after them.", "values": {"host_band_gap_eV": 2.34, "stable_charges": [4, 2, -1, -2], "further_charges_may_be_stable": true, "transition_levels": [{"charges": "+4/+2", "above_valence_band_eV": 0.11, "below_conduction_band_eV": 2.24}, {"charges": "+2/-1", "above_valence_band_eV": 0.87, "below_conduction_band_eV": 1.48}, {"charges": "-1/-2", "above_valence_band_eV": 1.06, "below_conduction_band_eV": 1.28}]}, "structure": {"cell": {"a": 5.8, "c": 10.888}, "sites": [["Mg", "2a", 0, 0, 0], ["Mg", "2c", 0, 0.5, 0.25], ["Sn", "2b", 0, 0, 0.5], ["Si", "2d", 0, 0.5, 0.75], ["P", "8g", 0.2287, 0.273, 0.8661]], "relaxed_in": "r²SCAN", "starting_structure": "a calculated one from the Open Quantum Materials Database"}, "ground_state": {"method": "r²SCAN", "program": "our DFT code", "energy_above_hull_meV_per_atom": 4, "magnetic_order": "none"}, "notes_on_the_results": {"notes": ["Charges from +4 to −2 were calculated, in a supercell of 48 atoms whose images lie 10.7 Å apart. There, at one mean-value k-point, away from Γ, VASP relaxed 42 defect structures with PBEsol, and then, with r²SCAN, the best at each charge that the defect held. A relaxation stops, often at its first step in the second functional, once it is predicted to gain under 4 meV more in the first or 8 meV in the second, and that gain is counted. One that runs out of steps may have up to 50 meV left. The size correction (after Kumagai and Oba) uses a static permittivity of 10.3 to 10.9 by axis. Of two sites it is on the one that is lowest at a charge of −2, by 0.10 eV in PBEsol. Its other charges were started only there, and on another site its levels may differ.", "VASP then ran HSE06 on eight of the defect's structures and on the perfect cell, with the atoms held. Those are the states that were stable in r²SCAN or might become so, and the hybrid hasn't tested any other charge. The valence-band top is the perfect cell's highest level, moved by r²SCAN's step from its k-point to the true top, and the gap of 2.3 eV is HSE06's by our DFT code. These values leave out spin–orbit coupling, which hardly changes the ground state's gap.", "As the Fermi level rises through the gap, the defect's charge goes from +4 to +2, then −1, then −2. (+4/+2) lies 0.11 eV above the valence-band top and 2.24 eV below the conduction-band bottom. It takes more than one electron at once, but there the charge +3 lies 0.00 eV higher, so near that a negative U isn't shown. (+2/−1) lies 0.87 eV above the valence-band top and 1.48 eV below the conduction-band bottom. It takes more than one electron at once (negative U), and there the charge +1 lies 0.21 eV higher and 0 lies 0.09 eV higher. (−1/−2) lies 1.06 eV above the valence-band top and 1.28 eV below the conduction-band bottom.", "Counting from the valence-band top, the study from r²SCAN's energies, in the same gap, has (+4/+3) at 0.02 eV; (+3/+2) at 0.09 eV; (+2/−1) at 0.81 eV; (−1/−2) at 1.17 eV.", "At a charge of −2, its 4 nearest P (at first 2.57 Å away) move about 0.15 Å inwards. At a charge of −1, with one unpaired electron and 58% of the atoms' spin on one P, its 4 nearest P (at first 2.57 Å away) move by up to 0.1 Å outwards and 0.2 Å inwards. At a charge of +2, one P atom nearby moves 2.7 Å, into the empty site, and then has 3 P at 2.24 to 2.37 Å. At a charge of +4, one P atom nearby moves 2.7 Å, into the empty site, and then has 3 P at 2.23 to 2.37 Å.", "At a charge of +4 at least one starting structure didn't settle, or rearranged the whole cell, and is left out. At a charge of 0 or above, the vacancy's holes can bond the anions around it in many ways. So further starting structures brought those anions together, or moved one towards the empty site. The most promising new structures, if any, were also relaxed in r²SCAN, and count where it finds them clearly lower. A still lower one isn't ruled out. That near the valence-band top, and at so high a charge, (+4/+2) may not lie in the gap at all, given the error of the correction for the cell's size.", "At a charge of +2 and +4 it has in effect become P on Mg's site beside a vacancy of P. No barrier to that change was calculated, so a plain vacancy may persist, with other levels. Only the nearest neighbours are listed, so longer bonds may be left out.", "The study in r²SCAN has these doubts, which the hybrid hasn't tested. With the Fermi level at the valence-band top, Sn on Mg's site and a distant vacancy of Sn together cost 1.8 eV less, so there this vacancy may turn into such a pair."]}, "run_times": {"this_property": ["Our DFT code, r²SCAN single point (8 atoms, 4×4×4 k-mesh): 6 s on 4 vCPUs (AMD EPYC).", "Our DFT code, HSE06 single point with band energies (8 atoms, 4×4×4 k-mesh, bands at 2 k-points): 41 s on 16 vCPUs (AMD EPYC).", "Our DFT code, r²SCAN single point with band energies (8 atoms, 5×5×5 k-mesh, bands at 4 k-points): 9 s on 4 vCPUs (AMD EPYC).", "Our DFT code, r²SCAN DFPT Γ-point phonons, permittivity and Born charges with their ground state (8 atoms, 75 k-points, further k-points of its own for the field's response): 23 s on 16 vCPUs (AMD EPYC).", "pydefect, finite-size charge corrections, 56 runs: 2 to 3 s each on 4 vCPUs (AMD EPYC), summing to 2.1 min.", "Its runs, timed or not, include those on the perfect crystal, and the semilocal search for the defect's structures."]}}